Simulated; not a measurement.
{"material": "a (111) superlattice of perovskite SrTiO₃ and SrZrO₃, with 1 and 3 planes of cations in turn, stress-free", "wanted": "its permittivity, soft modes and gap, as a capacitor's dielectric", "series": ["a (111) superlattice of perovskite SrTiO₃ and another oxide, with 1 and 3 planes of cations in turn, stress-free: that oxide changes", "a (111) superlattice of perovskite SrTiO₃ and SrZrO₃, stress-free: the number of planes of each changes", "a (hkl) superlattice of perovskite SrTiO₃ and SrZrO₃, with 1 and 3 planes of cations in turn, stress-free: the layers' plane changes"], "method": "Plane-wave PAW DFT in VASP 6.6.1 (a patched build, r10), at 0 K and without spin, in a neutral periodic cell, Sr₈Ti₂Zr₆O₂₄. It has a cutoff of 600 eV, mostly the GW potentials, a correction for Pulay stress, and 8 k-points, moved a quarter of a step off Γ. The learned potential PET-MAD searched for distortions from 34 shaken starts, and PBEsol relaxed its lowest 3 minima and went on from the lowest. Each functional relaxed the atoms and the lattice itself, and went on downhill wherever a vibration at Γ was unstable, alone or with a strain, whose stiffness was taken from the learned potential. So only distortions with this cell's period were tried. Force constants are by central differences: along all 117 directions in PBEsol, and along the soft and polar ones (24 in r²SCAN+rVV10 and 24 in the LDA) in the others, with PBEsol's between the rest. Optical permittivities and Born charges are by perturbation theory, which VASP doesn't have for meta-GGAs. So each permittivity that is labelled r²SCAN+rVV10 has that functional's structure and forces, but PBEsol's optical part and Born charges on that structure. For fields of 1 MV/cm, the atoms are relaxed at fixed strain under the field's forces on their zero-field Born charges, with the symmetry that the field leaves. Gaps are on a finer mesh through Γ. A hybrid's is for the r²SCAN+rVV10 structure, as PBEsol's gap there plus the hybrid's change from it on a coarse mesh. The dielectric-dependent hybrid is PBE0 with its share of exact exchange set to 1 over PBEsol's mean optical permittivity there.", "definitions": "Permittivities are relative and at fixed strain, for one domain with classical ions at 0 K, and have no part from moving walls, hopping defects or carriers. a, b and c are the conventional axes of the ideal perovskite structure, as this cell deforms them. Where it shears them, values along a, b and c are along the three perpendicular directions that lie nearest to them. A mean is a third of the trace. A numerical range is for every force constant being 0.1 eV/Å² stiffer or softer, and a permittivity is given as over a value where a direction that carries a dipole is too flat to resolve. The permittivity between two fields is the change in electric displacement over the change in field, each applied to the relaxed cell. An axis's soft mode is the lowest transverse vibration that gives at least a tenth of the ions' permittivity along it, or else the one that gives most. Where several give about a tenth, a slight change in the forces can change which that is. A negative frequency is an imaginary one. A polar distortion is one that allows a polarisation which the ions on their ideal sites wouldn't, and may be only a dopant's off-centring. Shifts are from the nearest ideal sites, less the anions' mean shift. Their polarisation has no part from the electrons, and includes that of the atoms that move around a dopant or vacancy, which isn't ferroelectricity. Space groups hold within 0.012 Å, and coordinations are Hoppe's effective ones. A cell's framework is the bonds of the cations on Ti's sites, up to 1.3 times each one's mean length. The cell counts as its phase while it keeps most of the ideal framework's bonds, gains few others, and keeps roughly its shape, so it may be tilted, distorted, or rebuilt around a dopant.", "known_errors": ["Against measurements, where the first method is judged by marks that were set beforehand. In these checks alone, a cell with any polar distortion counts as having a 1/ε of 0, since none of the measured crystals is ferroelectric.", "1/ε of zirconates, hafnates, scandates and like perovskites at room temperature, in r²SCAN+rVV10, PBEsol and the LDA: 22 values are off by a mean 10%, 13% and 11%, or with signs −2.5%, −8% and −2.3% (mark 20%). That passes.", "1/ε between undoped oxides or their axes, in r²SCAN+rVV10, PBEsol and the LDA: 20 changes are off by 23%, 24% and 26% of their mean size (mark 50%); the sign is right in 20, 20 and 20 of 20 (mark 80%). That passes. Scored again afterwards, with each polar cell's own permittivity: 20 changes are off by 24%, 26% and 26% of their mean size; the sign is right in 20, 19 and 20 of 20.", "The permittivity in a field has no check against measurements for such oxides.", "Undoped oxides' soft modes at room temperature, in r²SCAN+rVV10, PBEsol and the LDA: 11 values are off by a mean 17%, 27% and 15%, or with signs −14%, −27% and −9% (mark 15%). That misses.", "Undoped oxides' lattice constants at room temperature, in r²SCAN+rVV10, PBEsol and the LDA: 12 values are off by a mean 0.2%, 0.3% and 1.2%, or with signs −0.2%, −0.3% and −1.2% (mark 0.5%). That passes.", "Undoped oxides' optical permittivity, which for the first method is PBEsol's on its structure, in r²SCAN+rVV10, PBEsol and the LDA: 7 values are off by a mean 15%, 16% and 15%, or with signs 15%, 16% and 15% (mark 10%). That misses.", "Undoped oxides' gaps, mostly optical ones, in HSE06, the dielectric-dependent hybrid, r²SCAN+rVV10, PBEsol and the LDA: 18 values are off by a mean 8%, 6%, 29%, 42% and 40%, or with signs −2.6%, 3.0%, −29%, −42% and −40% (mark 10%); 11 changes are off by 38%, 20%, 38%, 48% and 43% of their mean size (mark 50%); the sign is right in 10, 11, 10, 9 and 10 of 11 (mark 80%). That passes.", "No superlattice has a check against measurements.", "Undoped SrTiO₃ is slightly ferroelectric here in r²SCAN+rVV10 and PBEsol, but not in the LDA, so a change that undoes this can raise its permittivity. The real crystal isn't polar even when cold, because of its ions' quantum motion, which is left out here.", "A ferroelectric cell's permittivity is that of one frozen domain. So a dopant or strain that makes it more polar can lower it here, and yet raise it at room temperature, by bringing the Curie point nearer. No such permittivity has a check against measurements.", "A finer k-mesh moved a soft mode's force constant by up to 0.1 eV/Å² in rutile, anatase and SrTiO₃, which is about 3% of a permittivity of 100, and 30% of one of 1,000. Equivalent axes can differ by as much. Four cases were repeated whole on finer meshes, which moved their gaps by under 1%.", "In the first 63 repeats in Quantum ESPRESSO, with other potentials, PBEsol's 1/ε differed by a median 3%. Soft crystals differed more: KTaO₃'s permittivity was about 330 here and 2,500 there, and BaO's 109 and 75.", "The learned potential slightly favours polar forms. Of the first 135 cells that were searched again from another seed, two ended lower, by 1 and 4 meV per formula unit. "], "static_permittivity_normal_to_the_layers": {"r²SCAN+rVV10": 46.4, "PBEsol": 52.1, "LDA": 44.3}, "static_permittivity_along_a_b_c": {"r²SCAN+rVV10": [51.0, 51.0, 52.5], "PBEsol": [56.7, 56.7, 59.8], "LDA": [46.4, 46.4, 50.5]}, "mean_static_permittivity": {"r²SCAN+rVV10": 51.5, "PBEsol": 57.7, "LDA": 47.8}, "principal_static_permittivities": {"r²SCAN+rVV10": [44.3, 52.6, 57.5], "PBEsol": [49.5, 59.8, 63.8], "LDA": [41.7, 50.6, 51.0]}, "optical_permittivity_along_a_b_c": {"PBEsol on the r²SCAN+rVV10 structure": [5.01, 5.01, 5.01], "PBEsol": [5.01, 5.01, 5.01], "LDA": [5.01, 5.01, 5.0]}, "normal to the layers": {"static_permittivity's_numerical_range": {"r²SCAN+rVV10": [44.9, 48.1], "PBEsol": [50.1, 54.4], "LDA": [42.8, 46.1]}, "permittivity_between_fields_of_±1_MV_per_cm": {"r²SCAN+rVV10": 46.1, "PBEsol": 51.6, "LDA": 44.3}, "polarisation_gained_in_each_field_uC_per_cm2": {"r²SCAN+rVV10": [3.99, 3.99], "PBEsol": [4.48, 4.48], "LDA": [3.83, 3.83]}, "energy_stored_in_each_field_J_per_cm3": {"r²SCAN+rVV10": [1.98, 1.98], "PBEsol": [2.23, 2.23], "LDA": [1.92, 1.92]}}, "soft_mode_along_a_b_c_per_cm": {"r²SCAN+rVV10": [194, 194, 120], "PBEsol": [97, 97, 113], "LDA": [149, 149, 119]}, "its_share_of_the_ions'_permittivity": {"r²SCAN+rVV10": [0.2, 0.2, 0.28], "PBEsol": [0.1, 0.1, 0.32], "LDA": [0.12, 0.12, 0.3]}, "the_cell's_lowest_and_highest_optical_vibration_per_cm": {"PBEsol": [76, 793]}, "gap_eV": {"r²SCAN+rVV10": 3.45, "PBEsol": 3.01, "LDA": 3.04, "HSE06": 4.6, "dielectric-dependent hybrid": 4.88}, "dielectric-dependent_hybrid's_share_of_exact_exchange": 0.2, "space_group": {"r²SCAN+rVV10": "P2_1/c", "PBEsol": "P2_1/c", "LDA": "P2_1/c"}, "a_b_c_A": {"r²SCAN+rVV10": [4.055, 4.055, 4.044], "PBEsol": [4.046, 4.046, 4.033], "LDA": [4.012, 4.012, 3.998]}, "angles_deg": {"r²SCAN+rVV10": [90.0, 90.0, 90.1], "PBEsol": [90.0, 90.0, 90.2], "LDA": [90.0, 90.0, 90.2]}, "volume_per_formula_unit_A3": {"r²SCAN+rVV10": 66.5, "PBEsol": 66.03, "LDA": 64.35}, "mean_polar_shift_of_Ti_along_a_b_c_A": {"r²SCAN+rVV10": [0.0, 0.0, 0.0], "PBEsol": [0.0, 0.0, 0.0], "LDA": [0.0, 0.0, 0.0]}, "mean_angle_at_the_anions_that_join_octahedra_deg": {"r²SCAN+rVV10": 158.9, "PBEsol": 158.1, "LDA": 157.2}, "what_explains_them_in_r²SCAN+rVV10": {"by_element": {"Sr": {"mean_bond_A": 2.694, "shortest_bond_A": 2.517, "coordination": 8.6, "largest_shift_A": 0.18, "mean_PBEsol_born_charge_along_a_b_c_e": [2.52, 2.52, 2.47]}, "Ti": {"mean_bond_A": 1.978, "shortest_bond_A": 1.963, "coordination": 6.0, "largest_shift_A": 0.0, "mean_PBEsol_born_charge_along_a_b_c_e": [6.33, 6.33, 6.49]}, "Zr": {"mean_bond_A": 2.088, "shortest_bond_A": 2.07, "coordination": 6.0, "largest_shift_A": 0.03, "mean_PBEsol_born_charge_along_a_b_c_e": [6.16, 6.16, 6.18]}, "O": {"largest_shift_A": 0.45, "mean_PBEsol_born_charge_along_a_b_c_e": [-2.91, -2.91, -2.91]}}, "framework's_bonds": {"ideal": 48, "lost": 0, "new": 0}, "valence_edge": {"over_the_mean_potential_at_the_oxygen_cores_eV": 121.67, "elements'_shares": {"O": 0.96}}, "conduction_edge": {"over_the_mean_potential_at_the_oxygen_cores_eV": 125.12, "elements'_shares": {"Ti": 0.7, "Zr": 0.2, "O": 0.06}}}, "changes": {"from": "perovskite SrTiO₃, stress-free", "1000 over the mean static permittivity": {"r²SCAN+rVV10": 17.9, "PBEsol": 14.2, "LDA": 19.4, "methods_agree_on_the_sign": "yes"}, "the gap, in eV": {"r²SCAN+rVV10": 1.07, "PBEsol": 0.89, "LDA": 1.06, "HSE06": 1.11, "dielectric-dependent hybrid": 1.46, "methods_agree_on_the_sign": "yes"}}, "r²SCAN+rVV10_structure": {"cell_A": [[4.057, -4.057, 0.0], [4.056, 4.056, 8.092], [-4.049, -4.049, 8.086]], "fractional_positions": {"Sr": "0.5228 0.0052 0.5011; 0.4772 0.2448 0.7489; 0.9772 0.0052 0.0011; 0.0228 0.2448 0.2489; 0.9754 0.4887 0.5042; 0.0246 0.7613 0.7458; 0.5246 0.4887 0.0042; 0.4754 0.7613 0.2458", "Ti": "0.0000 0.1250 0.6250; 0.5000 0.1250 0.1250", "Zr": "0.9994 0.3719 0.8745; 0.5006 0.3719 0.3745; 0.5000 0.6250 0.6250; 0.4994 0.8781 0.8755; 0.0000 0.6250 0.1250; 0.0006 0.8781 0.3755", "O": "0.9882 0.0347 0.4763; 0.2687 0.0027 0.7170; 0.0118 0.2153 0.7737; 0.7812 0.9784 0.7443; 0.5118 0.0347 0.9763; 0.2313 0.0027 0.2170; 0.7188 0.9784 0.2443; 0.4882 0.2153 0.2737; 0.2188 0.2716 0.5057; 0.7313 0.2473 0.5330; 0.5141 0.5356 0.4614; 0.2164 0.4954 0.7142; 0.7145 0.4607 0.7468; 0.4859 0.7144 0.7886; 0.2812 0.2716 0.0057; 0.9859 0.5356 0.9614; 0.2836 0.4954 0.2142; 0.0141 0.7144 0.2886; 0.2855 0.7893 0.5032; 0.7687 0.2473 0.0330; 0.7855 0.4607 0.2468; 0.7836 0.7546 0.5358; 0.2145 0.7893 0.0032; 0.7164 0.7546 0.0358"}}, "run_times": ["a search with the learned potential PET-MAD, 3 runs (20 to 40 atoms): 70 to 234 s each on 16 vCPUs (AMD EPYC).", "PBEsol relaxation in VASP, 4 runs (40 atoms): 270 to 787 s each on 32 vCPUs (AMD EPYC, Intel Xeon).", "PBEsol forces on displaced atoms in VASP, 4 runs (40 atoms): 1,052 to 1,978 s each on 32 vCPUs (AMD EPYC, Intel Xeon).", "r²SCAN+rVV10 relaxation in VASP (40 atoms): 1,203 s on 32 vCPUs (AMD EPYC).", "PBEsol permittivity and Born charges by perturbation theory in VASP, 2 runs (40 atoms): 1,462 to 2,286 s each on 32 vCPUs (AMD EPYC, Intel Xeon).", "r²SCAN+rVV10 forces on displaced atoms in VASP, 5 runs (40 atoms): 818 to 1,531 s each on 32 vCPUs (AMD EPYC, Intel Xeon).", "r²SCAN+rVV10 relaxation under constant forces in VASP (40 atoms): 1,282 s on 32 vCPUs (AMD EPYC).", "r²SCAN+rVV10 levels on a fine mesh in VASP (40 atoms): 978 s on 32 vCPUs (AMD EPYC).", "PBEsol relaxation under constant forces in VASP (40 atoms): 319 s on 32 vCPUs (AMD EPYC).", "PBEsol levels on a fine mesh in VASP, 2 runs (40 atoms): 698 to 1,264 s each on 32 vCPUs (AMD EPYC, Intel Xeon).", "LDA relaxation in VASP (40 atoms): 840 s on 32 vCPUs (Intel Xeon).", "LDA forces on displaced atoms in VASP, 3 runs (40 atoms): 159 to 1,342 s each on 32 vCPUs (AMD EPYC, Intel Xeon).", "LDA permittivity and Born charges by perturbation theory in VASP (40 atoms): 1,530 s on 32 vCPUs (AMD EPYC).", "LDA relaxation under constant forces in VASP (40 atoms): 298 s on 32 vCPUs (AMD EPYC).", "LDA levels on a fine mesh in VASP (40 atoms): 319 s on 32 vCPUs (Intel Xeon).", "HSE06 single point in VASP, 3 runs (20 to 40 atoms): 371 to 1,222 s each on 32 vCPUs (AMD EPYC).", "dielectric-dependent hybrid single point in VASP (40 atoms): 1,060 s on 32 vCPUs (Intel Xeon).", "PBEsol relaxation in VASP, 4 runs (20 atoms): 110 to 316 s each on 16 vCPUs (AMD EPYC).", "PBEsol forces on displaced atoms in VASP, 4 runs (20 atoms): 511 to 1,289 s each on 16 vCPUs (AMD EPYC, Intel Xeon).", "r²SCAN+rVV10 relaxation in VASP, 3 runs (20 atoms): 293 to 1,237 s each on 16 vCPUs (AMD EPYC).", "PBEsol permittivity and Born charges by perturbation theory in VASP, 2 runs (20 atoms): 721 to 1,308 s each on 16 vCPUs (AMD EPYC).", "r²SCAN+rVV10 forces on displaced atoms in VASP, 5 runs (20 atoms): 593 to 840 s each on 16 vCPUs (AMD EPYC, Intel Xeon).", "LDA relaxation in VASP, 2 runs (20 atoms): 265 to 856 s each on 16 vCPUs (AMD EPYC).", "LDA forces on displaced atoms in VASP, 4 runs (20 atoms): 135 to 689 s each on 16 vCPUs (AMD EPYC).", "PBEsol levels on a fine mesh in VASP, 2 runs (20 atoms): 176 to 223 s each on 16 vCPUs (AMD EPYC)."]}